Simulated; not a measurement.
{"formula": "Y2Fe3Ir", "space_group": "P6_3/mmc", "property": "relaxed structure and formation energy", "method": {"name": "r²SCAN", "program": "dft", "known_error": "On magnetic metals in our tests, it missed measured formation enthalpies by 0.08 eV per atom and volumes by 2% on average. Its competing phases and elements may have used any of our builds. Put on one zero, their energies agreed within 0.13 meV per atom in nine of ten, but about one magnetic run in fifty ended in another state."}, "notes": ["A learned potential took the relaxation's first steps, and DFT finished it. No distortion of lower symmetry was looked for, except any that an order of spins or orbitals brings, so the crystal may be unstable against one.", "The values with spin–orbit coupling rest on a further run, with no atom moved and the spins started along c. All the others leave it out.", "The hull is built from a list of measured and predicted phases of these elements, in the same method. Most of those were relaxed by a learned potential and then loosely by DFT, which in a few left the potential's cell as it was.", "In our tests the cohesive energies of 22 transition metals missed by 0.4 eV per atom on average, and a compound carries its elements' errors in proportion.", "The states at the Fermi level are averaged over about 0.1 eV.", "The formation energy is relative to hcp Y (ferromagnetic in r²SCAN, unlike the real metal; the moments lower that metal by about 40 meV per Y atom), ferromagnetic bcc Fe and fcc Ir.", "Our list of phases has no other structure of this formula, so none was compared.", "r²SCAN puts the magnetic metals Cr, Fe and Co too low in energy beside many of their compounds, so one that has been made can seem unstable, most of all where that element is among its competing phases. In our tests, the formation energies of CoSb, Co₂P, Zr₂Co, HfCo₂, FeGe, FeSi and Cr₃Si lay about 0.1 to 0.2 eV per atom above measured ones, but those of Pt's alloys with Cr or Fe (CrPt₃, FePt, FePt₃ and Fe₃Pt) lay about as far below.", "r²SCAN can give a metal moments that are too large, or that the real one lacks, and can choose the wrong order."], "values": {"formation_energy_eV_per_atom": -0.284, "energy_above_hull_meV_per_atom": 99, "cohesive_energy_eV_per_atom": 5.18, "band_gap_eV": 0.0, "states_at_fermi_level_per_eV_per_atom": 0.55, "unenhanced_sommerfeld_coefficient_mJ_per_K2_per_mol_of_atoms": 1.3, "density_g_per_cm3": 8.66, "volume_Å3_per_atom": 17.18, "magnetic_order": "ferromagnetic", "kind_of_order_is_decided_in_this_method": true, "net_moment_μB_per_formula_unit": 6.85, "formation_energy_with_spin_orbit_eV_per_atom": -0.286, "band_gap_with_spin_orbit_eV": 0.0, "states_at_fermi_level_with_spin_orbit_per_eV_per_atom": 0.54, "dimensions_of_bonding": 3, "is_polar": false, "nearest_neighbours_Å": {"Fe–Fe": 2.59, "Fe–Ir": 2.66, "Y–Ir": 3.05}, "neighbours": {"Y": "3 Ir at 3.05 Å, 9 Fe (6 at 3.08 and 3 at 3.14 Å) and 4 Y (3 at 3.20 and 1 at 3.30 Å)", "Fe": "4 Fe (2 at 2.59 and 2 at 2.61 Å), 2 Ir at 2.66 Å and 6 Y (4 at 3.08 and 2 at 3.14 Å) [icosahedron]", "Ir": "6 Fe at 2.66 Å and 6 Y at 3.05 Å [icosahedron]"}, "lowest_mixture_of_other_formulas": [{"formula": "Fe", "share_of_atoms": 0.5}, {"formula": "Y7Ir3", "space_group": "Pnma", "share_of_atoms": 0.278, "formation_energy_eV_per_atom": -0.713, "structure_is_by_analogy": true}, {"formula": "Y5Ir3", "space_group": "P4/ncc", "share_of_atoms": 0.222, "formation_energy_eV_per_atom": -0.832, "structure_is_from": "the Materials Project"}], "energy_above_that_mixture_meV_per_atom": 99}, "structure": {"cell": {"a": 5.198, "c": 8.809}, "sites": [["Y", "4f", "1/3", "2/3", 0.0629], ["Fe", "6h", 0.834, 0.668, 0.25], ["Ir", "2a", 0, 0, 0]], "relaxed_in": "r²SCAN", "before_relaxation": {"source": "a guess, made by putting other elements into a structure that a learned potential had relaxed, and scaling its cell", "space_group": "P6_3/mmc", "cell": {"a": 5.091, "c": 8.774}, "sites": [["Y", "4f", "1/3", "2/3", 0.065], ["Fe", "6h", 0.83, 0.66, 0.25], ["Ir", "2a", 0, 0, 0]]}}, "run_times": {"relaxation_and_ground_state": ["The learned potential PET-OMat, first guess at the structure, which DFT may not use (12 atoms): 11 s on 4 vCPUs (AMD EPYC).", "r²SCAN single point (12 atoms, 75 k-points, spin-polarised): 40 s on 4 vCPUs (Intel Xeon).", "r²SCAN relaxation, 3 runs (spin-polarised): from 16 s (12 atoms, 320 k-points, 7 steps) to 41 s (24 atoms, 147 k-points, 6 steps) on 16 vCPUs (AMD EPYC), summing to 96 s.", "r²SCAN single point, 5 runs (12 atoms, light settings): from 15 s (320 k-points) to 40 s (320 k-points, spin-polarised) on 4 vCPUs (Intel Xeon), summing to 2.3 min.", "r²SCAN single point, 9 runs (spin-polarised): from 12 s to 51 s (both of those: 24 atoms, 160 k-points, light settings) on 16 vCPUs, summing to 4.4 min.", "r²SCAN single point with band energies (12 atoms, 600 k-points, bands at 125 k-points, spin-polarised): 24 s on 16 vCPUs (AMD EPYC).", "r²SCAN single point with density of states (12 atoms, 144 k-points, 1,152-point k-mesh for the density of states, spin-polarised): 15 s on 16 vCPUs (AMD EPYC).", "r²SCAN+SOC single point with density of states (12 atoms, 144 k-points, 1,152-point k-mesh for the density of states): 44 s on 16 vCPUs (AMD EPYC).", "Together these used 2.2 vCPU-hours."]}}